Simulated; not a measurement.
{"formula": "Sc2SbN", "space_group": "P4/nmm", "property": "orbital make-up of the electronic states", "method": {"name": "r²SCAN, with Löwdin's projections of the states", "program": "our DFT code", "known_error": "In our tests on 61 crystals, our DFT code and VASP agreed within 0.05 eV on a centre and 1 point on a share nine times in ten, but another choice of orbitals often changes a share by 10 to 60% of itself, and typically moves a centre by 0.1 eV, or by 0.3 for an early metal's d and 0.7 for a metal's p."}, "notes": ["Our DFT code projects the states on free atoms' orbitals, made orthogonal by Löwdin's method, and our own script averages over energy, so counts and shares are approximate.", "A shell's centre is the mean energy of the middle 80% of its filled states, over all its element's atoms, and its marks are the means around their 10% and 90% points. Its count includes its share of the bonds, so a formally empty shell has one too.", "What a shell has below the lowest energy that is counted, as in the 2s bands of N, O and F, is left out, so its count can be short.", "Energies are from the Fermi level, and states are counted down to −12 eV, or −17 for Sb 5s. A shell may have gaps between its marks, so its centre is a mean and needn't be a level. Weight in a distant band can pull a mark far out, and the centre too.", "Densities of states are of both spins, and are converged to about 5%, except beside narrow peaks and in dips. Those at the Fermi level are averaged over about 0.1 eV, so beside a steep edge they take in its tail.", "The rest of the states lies in shells that aren't named, such as most elements' outer s, or in no orbital, as between the atoms. Most metals' empty p shells aren't projected on, so their neighbours' counts and shares take in part of that weight.", "The d shell of Sc is wide enough to take in part of the neighbours' states, so its weight in the filled states and at the Fermi level can be too high.", "These states are calculated without spin–orbit coupling, which would split Sb 5p."], "caution": "The crystal's structure or ground state is in some doubt; see the notes after the results.", "structure": {"origin_choice": 2, "cell": {"a": 4.206, "c": 8.46}, "sites": [["Sc", "2a", 0.75, 0.25, 0], ["Sc", "2c", 0.25, 0.25, 0.3156], ["Sb", "2c", 0.25, 0.25, 0.6787], ["N", "2c", 0.25, 0.25, 0.0718]], "relaxed_in": "r²SCAN", "starting_structure": "a calculated one from the Alexandria database"}, "values": {"filled_shells": {"Sc 3d": {"electrons_per_atom": 1.6, "centre_eV": -3.11, "lower_mark_eV": -5.9, "upper_mark_eV": -1.2}, "Sb 5s": {"electrons_per_atom": 1.6, "centre_eV": -9.49, "lower_mark_eV": -10.1, "upper_mark_eV": -7.8}, "Sb 5p": {"electrons_per_atom": 4.0, "centre_eV": -2.57, "lower_mark_eV": -4.5, "upper_mark_eV": -1.1}, "N 2p": {"electrons_per_atom": 4.2, "centre_eV": -3.9, "lower_mark_eV": -5.0, "upper_mark_eV": -2.3}}, "states_at_the_fermi_level_per_eV_per_atom": 0.099, "mean_states_per_eV_per_atom_in_ranges_from_the_fermi_level": {"−1.5 to 0 eV": 0.23, "−0.3 to 0 eV": 0.082, "0 to 0.3 eV": 0.12, "0 to 1.5 eV": 0.36}, "shares_at_the_fermi_level_percent": {"Sc 3d": 53, "Sb 5p": 34, "N 2p": 8, "Sb 5s": 1, "the rest": 4}, "states_at_the_fermi_level_per_eV_per_atom_of_its_element": {"Sc 3d": 0.11, "Sb 5s": 0.002, "Sb 5p": 0.13, "N 2p": 0.032}}, "ground_state": {"method": "r²SCAN", "program": "our DFT code", "energy_above_hull_meV_per_atom": 86, "magnetic_order": "none"}, "notes_on_the_results": {"notes": ["Within 1.5 eV of the Fermi level the density of states, per eV and atom and averaged over about 0.1 eV, is highest (0.72) at the upper end of that range. Within 1.5 eV of the Fermi level it is lowest (0.077) at −0.15 eV.", "The remaining notes are on the crystal's structure and ground state.", "The ground state's bands, in r²SCAN, touch or overlap only slightly, and that functional can close a real gap."]}, "run_times": {"this_property": ["Our DFT code, r²SCAN single point with density of states (8 atoms, 405 k-points, 2,048-point k-mesh for the density of states): 11 s on 16 vCPUs (AMD EPYC)."]}}